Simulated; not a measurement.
{"formula": "KNi4(PO4)3", "space_group": "Pnnm", "property": "orbital make-up of the electronic states", "method": {"name": "r²SCAN+U (U = 2.4 eV on Ni), with Löwdin's projections of the states", "program": "our DFT code", "known_error": "In our tests on eleven compounds of Cr to Ni, VASP's U, which acts on other orbitals than our DFT code's, gave the d states 1 to 9 points more of the valence edge, in one made the lowest empty state another band's, and moved the d states' centre up by up to 0.4 eV and the anion's p down by up to 0.6 in the five where those were compared, while another choice of orbitals often changes a share by 10 to 60% of itself."}, "notes": ["Our DFT code projects the states on free atoms' orbitals, made orthogonal by Löwdin's method, and our own script averages over energy, so counts and shares are approximate.", "A shell's centre is the mean energy of the middle 80% of its filled states, over all its element's atoms, and its marks are the means around their 10% and 90% points. Its count includes its share of the bonds, so a formally empty shell has one too.", "What a shell has below the lowest energy that is counted, as in the 2s bands of N, O and F, is left out, so its count can be short.", "Energies are from the valence-band top, and states are counted down to −12 eV, or −17 for K 3p. A shell may have gaps between its marks, so its centre is a mean and needn't be a level. Weight in a distant band can pull a mark far out, and the centre too.", "The U lowers the filled states of the shell that it acts on and raises the empty ones, so these figures depend on its size.", "The shares of the highest filled and the lowest empty state are means over any states that are degenerate with them. Those within 0.3 eV can differ, since a flatter band nearby can outweigh that state.", "The rest of the states lies in shells that aren't named, such as most elements' outer s, or in no orbital, as between the atoms. Most metals' empty p shells aren't projected on, so their neighbours' counts and shares take in part of that weight.", "The remaining notes are on the crystal's structure and ground state.", "In our tests on oxides of divalent Mn or Ni, the gap in r²SCAN with a U was mostly too narrow, by up to 1.8 eV.", "r²SCAN+U can choose the wrong magnetic order, or give one to a crystal that really has none."], "values": {"filled_shells": {"K 3p": {"electrons_per_atom": 6.0, "centre_eV": -11.7, "lower_mark_eV": -11.8, "upper_mark_eV": -11.6}, "Ni 3d": {"electrons_per_atom": 8.2, "centre_eV": -2.9, "lower_mark_eV": -5.6, "upper_mark_eV": -1.2}, "P 3p": {"electrons_per_atom": 1.1, "centre_eV": -5.79, "lower_mark_eV": -7.2, "upper_mark_eV": -2.7}, "O 2p": {"electrons_per_atom": 5.1, "centre_eV": -3.63, "lower_mark_eV": -7.2, "upper_mark_eV": -1.0}}, "shares_within_0.3_eV_of_the_valence_band_top_percent": {"O 2p": 59, "Ni 3d": 39, "the rest": 2}, "shares_within_0.3_eV_of_the_conduction_band_bottom_percent": {"Ni 3d": 86, "O 2p": 8, "P 3p": 1, "the rest": 4}, "shares_of_the_highest_filled_state_percent": {"O 2p": 58, "Ni 3d": 40, "the rest": 1}, "shares_of_the_lowest_empty_state_percent": {"Ni 3d": 84, "O 2p": 6, "P 3p": 2, "the rest": 8}, "other_spins_edge_below_the_valence_band_top_eV": 0.38, "other_spins_edge_above_the_conduction_band_bottom_eV": 0.29, "top_and_bottom_have_opposite_spins": true}, "structure": {"cell": {"a": 9.496, "b": 16.249, "c": 6.147}, "sites": [["K", "4g", 0.2009, 0.0331, 0], ["Ni", "4g", 0.0342, 0.5923, 0], ["Ni", "4g", 0.4892, 0.6426, 0], ["Ni", "8h", 0.2485, 0.796, 0.2495], ["P", "4g", 0.0468, 0.2206, 0], ["P", "4g", 0.2946, 0.4636, 0], ["P", "4g", 0.4598, 0.1625, 0], ["O", "4g", 0.1091, 0.3109, 0], ["O", "4g", 0.1147, 0.7741, 0], ["O", "4g", 0.1348, 0.4797, 0], ["O", "4g", 0.3657, 0.546, 0], ["O", "4g", 0.3781, 0.8259, 0], ["O", "4g", 0.3877, 0.2521, 0], ["O", "8h", 0.0886, 0.6172, 0.2988], ["O", "8h", 0.1069, 0.1829, 0.2088], ["O", "8h", 0.159, 0.9097, 0.3015]], "relaxed_in": "r²SCAN+U (U = 2.4 eV on Ni)", "starting_structure": "a calculated one from the Materials Project"}, "ground_state": {"method": "r²SCAN+U", "program": "our DFT code", "energy_above_hull_meV_per_atom": 6, "magnetic_order": "ferrimagnetic"}, "notes_on_the_results": {"notes": ["The highest energy at which K 3p holds most of the states is −11.63 eV, and the next band begins 2.05 eV above that."]}, "run_times": {"this_property": ["Our DFT code, r²SCAN+U single point with density of states (80 atoms, 36 k-points, 216-point k-mesh for the density of states, spin-polarised): 21 min on 16 vCPUs (Intel Xeon)."]}}